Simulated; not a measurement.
{"formula": "Bi2Te2S", "space_group": "R3m", "property": "Bader charges", "method": {"name": "r²SCAN+rVV10, with Bader's analysis of the density", "program": "our DFT code", "known_error": "In our tests on over 100 crystals, our DFT code's and VASP's mean charges of an element differed by 0.01 e in the median, and by about 0.3 e at most, in perchlorates, where our DFT code's match a calculation with all the electrons."}, "notes": ["Sites are numbered by element in the order of the structure's list, and are given only where an element's atoms differ by 0.05 e or more.", "A Bader charge is not an oxidation state: in a salt it's usually smaller, and in an alloy it also counts how the atoms share the space.", "Our own script averages the atoms' charges, and gives any maximum of the density on a bond between two like atoms of a non-metal or metalloid to those atoms.", "The values leave out spin–orbit coupling.", "The remaining notes are on the crystal's structure and ground state.", "Without spin–orbit coupling, the gap in r²SCAN+rVV10 of a compound of Pb, Bi or Po can be far wider than the real one, as it is in PbTe and Bi₂Te₃.", "With spin–orbit coupling a gap in r²SCAN+rVV10 is usually too narrow, so it needn't be nearer the real one than the gap without."], "structure": {"cell": {"a": 4.272, "c": 30.088}, "sites": [["Bi", "3a", 0, 0, 0], ["Bi", "3a", 0, 0, 0.1934], ["Te", "3a", 0, 0, 0.3917], ["Te", "3a", 0, 0, 0.5951], ["S", "3a", 0, 0, 0.8171]], "relaxed_in": "r²SCAN+rVV10", "starting_structure": "a calculated one from the Alexandria database"}, "values": {"mean_charges_e": {"Bi": 0.95, "Te": -0.52, "S": -0.86}, "charges_of_unlike_sites_e": {"Bi1": 0.75, "Bi2": 1.14, "Te1": -0.35, "Te2": -0.68}, "mean_basin_volumes_Å3": {"Bi": 25.8, "Te": 38.2, "S": 30.5}}, "ground_state": {"method": "r²SCAN+rVV10", "program": "our DFT code", "energy_above_hull_meV_per_atom": 51, "magnetic_order": "none"}, "notes_on_the_results": {"notes": ["The remaining notes are on the crystal's structure and ground state.", "The crystal lies 51 meV per atom above another structure of this formula, a measured one (COD 9012420) in space group R-3m."]}, "run_times": {"this_property": ["Our DFT code, r²SCAN+rVV10 single point with Bader charges (5 atoms, 338 k-points): 14 s on 4 vCPUs (AMD EPYC)."]}}